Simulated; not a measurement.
{"formula": "Gd2Sn2O7", "space_group": "Fd-3m", "property": "lattice thermal conductivity", "of": {"temperature_K": 600}, "method": {"name": "the phonons' Boltzmann equation with three-phonon, four-phonon and isotope scattering but none by spins, and wave-like tunnelling between branches, on forces from r²SCAN", "program": "The DFT code, phono3py 4.13 and FourPhonon 1.3, with our own scripts for the force constants"}, "notes": ["The crystal is taken as perfectly ordered, and any mixing of its elements on one kind of site, as in a solid solution, would usually lower the conductivity, and greatly if their masses differ widely.", "The conductivity is a mean over directions, for the perfect lattice as it is at 0 K, whether or not that survives to this temperature.", "The force constants were fitted to the forces in 32 randomly displaced supercells, with Born charges found by perturbation theory with PBEsol, on the crystal as relaxed in that.", "The strongest bonds set the cubic forces' share, which says little of a loosely held atom.", "The carriers' medians are weighted by the heat that each mode carries, and that of the free path needn't be the product of the other two. These medians follow whichever modes still carry the heat, so more scattering can raise them.", "Branches are counted from the lowest at each wavevector.", "The phonons' mesh has 343 wavevectors, and a listed mode's share of the heat is that of all its equivalent wavevectors together. The modes nearest Γ also stand for the longer waves that the mesh misses, so their shares, and those of the lowest frequencies, depend on the mesh. The four-phonon rates are sampled at random, so the lifetime and share of a mode that is scattered mostly that way can be far off.", "Tunnelling between branches is in the conductivity, and is left out of the shares of the heat and of the medians. Tunnelling isn't calculated again for any figure in grains, with one isotope or without four-phonon scattering.", "The grains' walls are taken to scatter every phonon.", "The heat capacity and the diffusivity too are the vibrations' alone.", "Wavevectors q are in the reciprocal axes of the conventional cell.", "The values leave out spin–orbit coupling.", "The remaining notes are on the crystal's structure and ground state.", "The gap in r²SCAN is typically 20 to 30% too narrow, by our tests.", "r²SCAN can choose the wrong magnetic order, or give one to a crystal that really has none."], "caution": "Some of these results are doubtful; see the notes after them.", "values": {"conductivity_W_per_m_K": 2.4, "isotopically_pure_conductivity_W_per_m_K": 2.4, "conductivity_in_100_nm_grains_W_per_m_K": 1.9, "lattice_thermal_diffusivity_mm2_per_s": 0.8, "isochoric_heat_capacity_MJ_per_m3_K": 2.96, "heat_carriers": {"median_free_path_nm": 25, "median_speed_km_per_s": 3.3, "median_lifetime_ps": 6.0, "percent_of_heat_capacity_that_carries_half_the_heat": 0.26}, "frequency_below_which_heat_is_carried_cm-1": {"50%": 49, "90%": 223}, "percent_of_heat_by_frequency_cm-1": {"0 to 50": 51, "50 to 100": 26, "100 to 150": 7, "150 to 200": 4, "200 to 250": 3, "250 to 300": 2, "300 to 350": 1, "350 to 400": 1, "over 400": 5}, "percent_of_heat_by_branch": {"1": 27, "2": 27, "3": 14, "4": 0, "5": 0, "6": 8, "7 to 66": 23}, "modes_that_carry_the_most_heat": [{"branch": 1, "at": "q = (1/7, 1/7, 1/7)", "equivalent_wavevectors": 8, "frequency_cm-1": 28, "speed_km_per_s": 3.4, "lifetime_ps": 35, "percent_of_heat": 13.8}, {"branch": 2, "at": "q = (1/7, 1/7, 1/7)", "equivalent_wavevectors": 8, "frequency_cm-1": 28, "speed_km_per_s": 3.4, "lifetime_ps": 35, "percent_of_heat": 13.8}, {"branch": 3, "at": "q = (1/7, 1/7, 1/7)", "equivalent_wavevectors": 8, "frequency_cm-1": 50, "speed_km_per_s": 6.1, "lifetime_ps": 6.9, "percent_of_heat": 9.0}, {"branch": 1, "at": "q = (2/7, 2/7, 0)", "equivalent_wavevectors": 12, "frequency_cm-1": 44, "speed_km_per_s": 2.9, "lifetime_ps": 13, "percent_of_heat": 4.2}, {"branch": 3, "at": "q = (2/7, 0, 0)", "equivalent_wavevectors": 6, "frequency_cm-1": 57, "speed_km_per_s": 6.0, "lifetime_ps": 4.7, "percent_of_heat": 4.1}, {"branch": 2, "at": "q = (3/7, 1/7, 1/7)", "equivalent_wavevectors": 24, "frequency_cm-1": 51, "speed_km_per_s": 2.9, "lifetime_ps": 6.0, "percent_of_heat": 3.8}, {"branch": 6, "at": "q = (3/7, 1/7, 1/7)", "equivalent_wavevectors": 24, "frequency_cm-1": 90, "speed_km_per_s": 4.9, "lifetime_ps": 2.1, "percent_of_heat": 3.8}, {"branch": 1, "at": "q = (2/7, 0, 0)", "equivalent_wavevectors": 6, "frequency_cm-1": 32, "speed_km_per_s": 3.3, "lifetime_ps": 12, "percent_of_heat": 3.4}], "heat_capacity_weighted_anharmonic_linewidth_percent_of_frequency": 6.6, "cubic_forces_at_classical_thermal_displacements_percent_of_harmonic": 20, "four_phonon_percent_of_heat_carrying_phonons_scattering": 17, "tunnelling_percent_of_conductivity": 27}, "structure": {"origin_choice": 2, "cell": {"a": 10.478}, "sites": [["Gd", "16c", 0, 0, 0], ["Sn", "16d", 0.5, 0.5, 0.5], ["O", "8a", 0.125, 0.125, 0.125], ["O", "48f", 0.4144, 0.125, 0.125]], "relaxed_in": "r²SCAN", "starting_structure": "a calculated one from the Materials Project"}, "ground_state": {"method": "r²SCAN", "program": "dft", "energy_above_hull_meV_per_atom": 0, "magnetic_order": "antiferromagnetic"}, "notes_on_the_results": {"notes": ["The forces are those of its antiferromagnetic order at 0 K. Its spins then have less symmetry than the crystal, so the fit averages the force constants over their domains, and misses the harmonic forces by 0.8%. Heat that the spins carry is left out, and so is their scattering of phonons. In our test at 300 K, MnF₂, MnO and MnTe, and NiO and Fe₂O₃ with a U, came out at 0.7 to 1.4 times their measured conductivities, but Cr₂O₃ at 3.4 times.", "The conductivity would be 20% higher without four-phonon scattering, and unchanged in the relaxation-time approximation.", "Our own correction for the longest sound waves, which phono3py's mesh samples poorly, gives 16% of the conductivity.", "At 600 K its phonons are strongly damped. Heat then also shifts their frequencies, which is left out, and can change the value by a third or more.", "A separate calculation of its harmonic spectrum, by frozen waves, found no imaginary mode at its own wavevectors."], "on_the_method": {"known_error": "In our test of r²SCAN near 300 K on 7 crystals with such strongly damped phonons, it was typically a factor of 1.4 from the measured value, and mostly too low. None of those was a metal or a magnet, or held hydrogen."}}, "run_times": {"this_property": ["Drawing of randomly displaced supercells: 1 s on 4 vCPUs (AMD EPYC).", "r²SCAN single point, with its SCF unconverged, 2 runs (110 atoms, spin-polarised): 7.1 min (2 k-points) and 40 min (6 k-points) on 16 vCPUs.", "r²SCAN single point, 35 runs (spin-polarised): from 47 s (88 atoms, 2 k-points) to 13 min (110 atoms, 6 k-points) on 16 vCPUs, summing to 71 min.", "r²SCAN single point (110 atoms, 6 k-points, spin-polarised): 18 min on 32 vCPUs (Intel Xeon).", "PBEsol single point, 2 runs (22 atoms, spin-polarised): 14 s (3×3×3 k-mesh) and 48 s (5×5×5 k-mesh) on 4 vCPUs (AMD EPYC).", "PBEsol relaxation (22 atoms, 3×3×3 k-mesh, spin-polarised, 4 steps): 13 s on 16 vCPUs (AMD EPYC).", "PBEsol single point with band energies, 3 runs (22 atoms, 5×5×5 k-mesh, spin-polarised): from 19 s (bands at 30 k-points) to 50 s (bands at 56 k-points) on 16 vCPUs, summing to 97 s.", "PBEsol DFPT permittivity and Born charges with their ground state (22 atoms, 75 k-points, 144-point k-mesh for the field's response in a reduced basis, spin-polarised): 12 min on 16 vCPUs (Intel Xeon).", "phono3py and FourPhonon, phonon Boltzmann transport with three-phonon scattering and randomly sampled four-phonon processes, after a fit of force constants to given forces (22 atoms, 343 three-phonon q-points): 79 s on 16 vCPUs (AMD EPYC).", "Together these used 45 vCPU-hours."]}}